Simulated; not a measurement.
{"formula": "Ca4SiN4", "space_group": "P2_1/c", "property": "Bader charges", "method": {"name": "r²SCAN, with Bader's analysis of the density", "program": "our DFT code", "known_error": "In our tests on over 100 crystals, our DFT code's and VASP's mean charges of an element differed by 0.01 e in the median, and by about 0.3 e at most, in perchlorates, where our DFT code's match a calculation with all the electrons."}, "notes": ["A Bader charge is not an oxidation state: in a salt it's usually smaller, and in an alloy it also counts how the atoms share the space.", "Our own script averages the atoms' charges, and gives any maximum of the density on a bond between two like atoms of a non-metal or metalloid to those atoms.", "The remaining notes are on the crystal's structure and ground state.", "The gap in r²SCAN is typically 20 to 30% too narrow, by our tests."], "caution": "The crystal's structure or ground state is in some doubt; see the notes after the results.", "values": {"mean_charges_e": {"Ca": 1.43, "Si": 3.05, "N": -2.19}, "mean_basin_volumes_Å3": {"Ca": 13.2, "Si": 3.7, "N": 19.3}}, "structure": {"cell": {"a": 9.138, "b": 5.958, "c": 10.952, "beta": 116.29}, "sites": [["Ca", "4e", 0.0459, 0.0805, 0.3787], ["Ca", "4e", 0.149, 0.0776, 0.154], ["Ca", "4e", 0.3548, 0.6514, 0.2317], ["Ca", "4e", 0.4194, 0.244, 0.4563], ["Si", "4e", 0.233, 0.6464, 0.4516], ["N", "4e", 0.0941, 0.7458, 0.5114], ["N", "4e", 0.1626, 0.0684, 0.8256], ["N", "4e", 0.3001, 0.621, 0.8885], ["N", "4e", 0.3984, 0.5306, 0.6047]], "relaxed_in": "r²SCAN", "starting_structure": "a measured one from the Crystallography Open Database"}, "ground_state": {"method": "r²SCAN", "program": "our DFT code", "energy_above_hull_meV_per_atom": 0, "magnetic_order": "none"}, "notes_on_the_results": {"notes": ["The remaining notes are on the crystal's structure and ground state.", "Learned potentials relaxed some other structures of this formula and put them higher, and DFT didn't calculate them, so one may still be lower."]}, "run_times": {"this_property": ["Our DFT code, r²SCAN single point with Bader charges (36 atoms, 80 k-points): 24 s on 16 vCPUs (Intel Xeon)."]}}